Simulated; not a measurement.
{"formula": "Ba2ZnSbP", "space_group": "P2_1/m", "property": "phonon spectrum", "method": {"name": "harmonic phonons by finite displacements in r²SCAN+rVV10", "program": "The DFT code for the forces and phonopy 4.13 for the interpolation, with our own scripts for the force constants and sums", "known_error": "In our tests of r²SCAN on insulators without moments, the highest optical frequency at Γ, without any longitudinal shift, was typically 1.3% from the measured one (91 crystals) and the entropy at 298 K 1.2% (62), with nine in ten within about 6 and 4%, but one soft polar mode was 30% too low."}, "notes": ["The force constants are from frozen waves at 8 distinct wavevectors, on a superlattice that is at least 9 Å across.", "The LO–TO splitting is from Born charges and ε∞ found by perturbation theory with r²SCAN.", "The optical frequencies at Γ are without the shift of the longitudinal modes.", "On a superlattice under 10 Å across the displacements may be off by 5% or more, since it has few of the long waves on which they rest.", "The sums over the modes are given whether or not the crystal survives to each temperature, and leave out anharmonicity and thermal expansion.", "An instability between the calculated wavevectors could be missed, as could a weak one to a uniform strain.", "The Debye temperature is that of a Debye spectrum with the same mean frequency, and can lie far from the usual one, which rests on the sound waves.", "The dispersion's lines are in the reciprocal axes of the conventional cell, and run from Γ up to the wave that doubles the primitive cell. A point with * is interpolated, which is least sure for the lowest branches, and can make a real mode imaginary. At ζ = 0 the longitudinal modes have their shift for that direction. On a superlattice under 10 Å across, a low mode with * can be off by half or more, as one was in our test of HfVGe.", "Wavevectors q are in the reciprocal axes of the conventional cell.", "The values leave out spin–orbit coupling.", "The remaining notes are on the crystal's structure and ground state.", "Without spin–orbit coupling, a narrow gap in r²SCAN+rVV10 of a compound of Sb, Te, Hg or Tl can be too wide as well as too narrow."], "values": {"has_imaginary_modes": false, "highest_frequency_cm-1": 370, "optical_frequencies_at_gamma_cm-1": [47, 49, 54, 56, 63, 67, 71, 79, 79, 82, 85, 86, 88, 103, 106, 114, 121, 149, 150, 162, 167, 200, 202, 205, 206, 342, 352], "highest_longitudinal_frequency_at_gamma_cm-1": 370, "frequencies_at_zone_boundary_cm-1": {"q = (0, 0, 1/2)": [23, 32, 38, 38, 54, 57, 63, 63, 66, 69, 70, 76, 79, 81, 88, 95, 104, 105, 117, 121, 150, 150, 161, 166, 200, 202, 220, 223, 349, 352], "q = (1/2, 0, 0)": [29, 31, 37, 47, 47, 47, 60, 61, 75, 76, 78, 80, 81, 83, 89, 91, 102, 107, 113, 118, 150, 150, 162, 168, 200, 202, 203, 210, 362, 362], "q = (1/2, 0, 1/2)": [32, 37, 38, 48, 58, 58, 64, 66, 67, 68, 69, 78, 79, 83, 89, 92, 105, 108, 111, 117, 150, 150, 162, 167, 201, 201, 206, 214, 357, 362], "q = (1/2, 1/2, 1/2)": [42, 42, 59, 59, 66, 66, 69, 69, 79, 79, 83, 83, 91, 91, 98, 98, 111, 111, 116, 116, 151, 151, 162, 162, 186, 186, 226, 226, 342, 342], "q = (1/2, 1/2, 0)": [42, 42, 57, 57, 64, 64, 73, 73, 79, 79, 80, 80, 90, 90, 96, 96, 112, 112, 117, 117, 151, 151, 162, 162, 187, 187, 225, 225, 342, 342], "q = (0, 1/2, 1/2)": [50, 50, 63, 63, 68, 68, 72, 72, 73, 73, 82, 82, 94, 94, 102, 102, 106, 106, 112, 112, 150, 150, 162, 162, 187, 187, 229, 229, 344, 344], "q = (0, 1/2, 0)": [51, 51, 59, 59, 66, 66, 73, 73, 77, 77, 84, 84, 88, 88, 104, 104, 106, 106, 112, 112, 150, 150, 162, 162, 187, 187, 228, 228, 344, 344]}, "dispersion_cm-1": {"(ζ, 0, 0)": {"ζ = 0": [0, 0, 0, 47, 49, 56, 58, 63, 67, 71, 79, 79, 82, 86, 88, 103, 104, 107, 114, 122, 149, 150, 162, 168, 200, 202, 205, 206, 352, 370], "ζ = 1/4*": [17, 20, 35, 43, 51, 52, 53, 62, 72, 73, 79, 79, 82, 85, 87, 98, 105, 106, 110, 122, 150, 150, 162, 167, 200, 202, 204, 208, 355, 368], "ζ = 1/2": [29, 31, 37, 47, 47, 47, 60, 61, 75, 76, 78, 80, 81, 83, 89, 91, 102, 107, 113, 118, 150, 150, 162, 168, 200, 202, 203, 210, 362, 362]}, "(0, ζ, 0)": {"ζ = 0": [0, 0, 0, 47, 49, 54, 56, 63, 67, 73, 79, 80, 82, 85, 86, 88, 103, 106, 114, 121, 150, 162, 164, 167, 202, 205, 206, 233, 342, 352], "ζ = 1/4*": [38, 43, 50, 52, 59, 61, 64, 68, 73, 74, 84, 87, 91, 91, 92, 94, 99, 108, 110, 112, 151, 154, 163, 167, 194, 195, 215, 233, 342, 348], "ζ = 1/2": [51, 51, 59, 59, 66, 66, 73, 73, 77, 77, 84, 84, 88, 88, 104, 104, 106, 106, 112, 112, 150, 150, 162, 162, 187, 187, 228, 228, 344, 344]}, "(0, 0, ζ)": {"ζ = 0": [0, 0, 0, 47, 49, 54, 56, 63, 67, 71, 79, 79, 85, 86, 88, 95, 103, 109, 114, 121, 149, 150, 162, 167, 200, 202, 206, 232, 348, 352], "ζ = 1/4*": [14, 20, 29, 42, 51, 53, 60, 64, 66, 71, 78, 79, 80, 82, 87, 97, 101, 109, 115, 121, 150, 150, 161, 167, 200, 202, 211, 230, 348, 352], "ζ = 1/2": [23, 32, 38, 38, 54, 57, 63, 63, 66, 69, 70, 76, 79, 81, 88, 95, 104, 105, 117, 121, 150, 150, 161, 166, 200, 202, 220, 223, 349, 352]}}, "density_of_states": {"bin_width_cm-1": 20, "percent_of_modes": [0, 3, 14, 18, 18, 13, 0, 7, 7, 4, 5, 4, 0, 0, 0, 0, 0, 6, 0]}, "mean_frequency_cm-1": 123, "mean_frequency_by_element_cm-1": {"Ba": 80, "Zn": 136, "Sb": 91, "P": 229}, "debye_temperature_of_the_mean_frequency_K": 237, "widest_gap_cm-1": 105, "branch_groups": [{"branches": 20, "range_cm-1": [0, 123], "kinetic_energy_percent": {"Ba": 57, "Sb": 24, "Zn": 16}}, {"branches": 4, "range_cm-1": [146, 170], "kinetic_energy_percent": {"Zn": 58, "Sb": 29}}, {"branches": 4, "range_cm-1": [186, 236], "kinetic_energy_percent": {"P": 90}}, {"branches": 2, "range_cm-1": [341, 370], "kinetic_energy_percent": {"P": 77, "Zn": 22}}], "zero_point_energy_meV_per_atom": 22.9, "vibrational_free_energy_meV_per_atom": {"50 K": 22, "100 K": 15, "200 K": -13, "298 K": -52, "600 K": -216, "1000 K": -493}, "vibrational_entropy_J_per_K_mol_atoms": {"50 K": 7.7, "100 K": 18.7, "200 K": 33.4, "298 K": 42.8, "600 K": 59.9, "1000 K": 72.6}, "isochoric_heat_capacity_J_per_K_mol_atoms": {"50 K": 12.2, "100 K": 19.1, "200 K": 22.9, "298 K": 24.0, "600 K": 24.7, "1000 K": 24.9}, "isochoric_specific_heat_at_298_K_J_per_g_K": 0.243, "mean_on_site_force_constant_N_per_m": {"Ba": 61, "Zn": 90, "Sb": 70, "P": 108}, "rms_displacement_along_one_axis_at_298_K_Å": {"Ba": 0.117, "Zn": 0.118, "Sb": 0.113, "P": 0.111}, "rms_displacement_along_one_axis_at_0_K_Å": {"Ba": 0.042, "Zn": 0.05, "Sb": 0.043, "P": 0.055}, "rms_displacement_by_axis_at_298_K_Å": {"Ba": {"a": 0.133, "b": 0.105, "c": 0.111}, "Zn": {"a": 0.113, "b": 0.119, "c": 0.124}, "Sb": {"a": 0.118, "b": 0.097, "c": 0.125}, "P": {"a": 0.114, "b": 0.105, "c": 0.119}}}, "structure": {"cell": {"a": 7.73, "b": 4.583, "c": 9.902, "beta": 106.8}, "sites": [["Ba", "2e", 0.1944, 0.25, 0.396], ["Ba", "2e", 0.2333, 0.25, 0.9665], ["Zn", "2e", 0.5196, 0.25, 0.7391], ["Sb", "2e", 0.6732, 0.25, 0.3034], ["P", "2e", 0.8245, 0.25, 0.8259]], "relaxed_in": "r²SCAN+rVV10", "starting_structure": "a calculated one from the Alexandria database"}, "ground_state": {"method": "r²SCAN+rVV10", "program": "dft", "energy_above_hull_meV_per_atom": 8, "magnetic_order": "none"}, "notes_on_the_results": {"notes": ["The zone's boundary is listed only where a wave doubles the cell. The softest mode there has 47% of its kinetic energy on Ba, 28% on Sb and 17% on Zn, and moves the atoms mostly along a."]}, "run_times": {"this_property": ["r²SCAN+rVV10 single point, 83 runs: from 17 s (10 atoms, 192 k-points) to 56 s (20 atoms, 96 k-points) on 16 vCPUs (AMD EPYC), summing to 53 min.", "r²SCAN DFPT permittivity and Born charges with their ground state (10 atoms, 120 k-points, further k-points of its own for the field's response): 97 s on 16 vCPUs (AMD EPYC).", "phonopy, phonon spectrum and thermal properties from given force constants (10 atoms): 2 s on 4 vCPUs (AMD EPYC).", "phonopy, phonon density of states from given force constants (10 atoms): 2 s on 4 vCPUs (AMD EPYC).", "phonopy, phonon dispersion from given force constants (10 atoms): 2 s on 4 vCPUs (AMD EPYC).", "Together these used 15 vCPU-hours."]}}